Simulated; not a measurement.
{"formula": "MnRhPtCu", "space_group": "F-43m", "property": "magnetocrystalline anisotropy and orbital moments", "method": {"name": "r²SCAN with spin–orbit coupling, in the projected form, by second variation, summed by tetrahedra", "program": "dft", "known_error": "On 20 ferromagnetic metals in our tests, given their measured structures and orders, it had the measured easy direction for 16 and the anisotropy constant within a factor of two for 10, but another order can reverse its sign. r²SCAN has no unique form for spins that can tilt. On 60 random magnets with small cells, in the DFT code but with smearing, older PAW data and coarser k-meshes, the spin–orbit part in its multicollinear form, which we trust less, differed from the projected form's by a median of 21%, and had the other sign for 6. In the projected form, second variation came within 10% of self-consistent runs for 56 of the 58 of those that had both."}, "notes": ["In the calculated order, spins are opposed in half of the Mn–Mn pairs at 4.26 Å and in all at 6.02 Å. The real crystal's pattern can be another.", "With so heavy an element, second variation can be a third off a self-consistent result.", "The anisotropy is for 0 K, and includes the dipolar energy. We haven't tested the orbital moments against measurements.", "The remaining notes are on the crystal's structure and ground state.", "r²SCAN can give a metal moments that are too large, or that the real one lacks, and can choose the wrong order."], "caution": "The crystal's structure or ground state is in some doubt; see the notes after the results.", "structure": {"cell": {"a": 6.019}, "sites": [["Mn", "4a", 0, 0, 0], ["Rh", "4c", 0.25, 0.25, 0.25], ["Pt", "4d", 0.75, 0.75, 0.75], ["Cu", "4b", 0.5, 0.5, 0.5]], "relaxed_in": "r²SCAN", "starting_structure": "a calculated one from the Alexandria database"}, "values": {"anisotropy_constant_MJ_per_m3": 6.27, "anisotropy_energy_meV_per_magnetic_atom": 2.1, "easy_axis": "[1 −1 1]", "direction_is_clear_of_the_k_point_error": true, "orbital_moments_μB": {"spins along [1 −1 1]": {"Mn": 0.032, "Rh": -0.024, "Pt": -0.006, "Cu": 0.002}, "spins along [110]": {"Mn": 0.034, "Rh": -0.001, "Pt": 0.013, "Cu": 0.004}}}, "ground_state": {"method": "r²SCAN", "program": "dft", "energy_above_hull_meV_per_atom": 82, "magnetic_order": "antiferromagnetic"}, "notes_on_the_results": {"notes": ["Spin–orbit coupling is added to the collinear state by second variation. In r²SCAN the spin moments within atomic spheres are Mn ±3.82, Rh ±0.10, Pt ±0.07, Cu ±0.03 μB.", "The easy axis is [1 −1 1]. Spins at right angles to it, along [110], cost 2.13 meV per magnetic atom more, so K = 6.27 MJ/m³, to within about 0.02 from the k-points and how they are summed. The order has less symmetry than the crystal, and this is for the domain whose spins are reversed by the shortest step along [101] and kept by that along [011].", "In meV per magnetic atom, the energy along [110] less that along [1 −1 1] is made of +2.21 from spin–orbit coupling in second variation with smearing, +0.02 from removing the smearing and −0.09 from the dipolar fields between the atoms (without a sample's shape). Half the change in each element's spin–orbit energy is Mn +0.09, Rh +0.47, Pt +1.27, Cu +0.10. That splits what two elements cause together equally between them, and would add up to the first part if second order were exact.", "Orbital moments are means over a site's atoms, projected on orthogonalised (Löwdin) atomic orbitals, in second variation, and positive where parallel to the atom's spin.", "The dipolar part is summed over the spin density of the run without spin–orbit coupling. It leaves out each atom's field on itself, taking an atom to be all the points that lie nearest to it.", "In its projected form, r²SCAN sees the spin density only along the direction that is being tested, so a tilt of the spins away from that direction has no exchange field.", "The finest k-mesh has 3,136 points. The directions' energies are summed on it by tetrahedra, which have no smearing but converge more slowly with the k-mesh. The density, the spin and orbital moments and the elements' shares have a Gaussian smearing of 0.1 eV. The PAW data and the cutoff, of 627 eV, are the defaults of the DFT code.", "The remaining notes are on the crystal's structure and ground state.", "In its magnetic order, a distortion strains the crystal by up to 0.2%, which is averaged out in the structure that is given."]}, "run_times": {"this_property": ["r²SCAN single point (8 atoms, 392 k-points, spin-polarised): 30 s on 4 vCPUs (Intel Xeon).", "NumPy and SciPy, dipolar sum over the spin density: 4 s on 4 vCPUs (Intel Xeon).", "r²SCAN single point with force-theorem magnetic anisotropy, continued from the converged state, 2 runs (8 atoms, 392 k-points, spin-polarised): 82 s and 4.8 min (3,136-point k-mesh for the non-self-consistent bands) on 4 vCPUs (Intel Xeon).", "Together these used 27 vCPU-minutes."]}}